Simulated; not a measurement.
{"material": "amorphous Sb₁₂Ge₁₁Se₇₇", "family": "infrared chalcogenide glasses", "design": {"base": "Se", "second": "Ge", "second_percent": 11, "third": "Sb", "third_percent": 12, "fourth": null, "fourth_percent": 0}, "nominal_atomic_percent": {"Ge": 11.0, "Sb": 12.0, "Se": 77.0}, "method": "One cell of this glass, which learned potentials quenched from the melt and DFT then relaxed. One cell's values scatter about the glass's. The melts were cooled under a load, which was chosen to bring six trial glasses near their measured densities. So fast a quench leaves more disorder than a real glass has, and the composition may really crystallise or unmix. VASP then calculated the cells in r²SCAN+rVV10 at one k-point, without spin. A cell counts as relaxed if no force is over 0.15 eV/Å. A learned potential proposes how the ions follow a strain or a field, and directions in which it slides are pinned. That can leave one cell's modulus a fifth too high. The moduli are Voigt's averages, an upper bound. Neighbours are counted within 0.4 Å of the sum of their covalent radii but not across four-membered rings, and their means are over the atoms. The mean bond length averages each kind of bond's median. The formation energy is from the elements' crystals and molecules, whose runs had their own cutoff and k-meshes, with no correction. The electrons' responses are plain r²SCAN's. The spectrum is of independent electrons on a finer mesh, with the empty bands raised by HSE06's shift. Tauc's line is fitted where α is 100,000 to 400,000 per cm. The index is at 1550 nm, from that spectrum alone. The index leaves out the defects' absorption, below the Tauc gap or under 0.25 eV in r²SCAN. A nearly gapless cell's index can be a fifth from the others'.", "check_against_measurements": {"summary": "Against measurements on chalcogenide films and glasses, this method's mean error, and its root-mean-square error in a change, were: density 3% low and 4% (32 cases, and 1 with no value); Young's modulus 14% low and 20% (32 cases); index 7% high and 11% (18 cases); dielectric constant κ 4% high and 24% (8 cases, and 2 with no value); Tauc gap 22% low and 29% (27 cases). Over amorphous materials of all sorts, they were 1% high and 2% for 50 bond lengths, and 1% high and 13% for 53 coordination numbers. Between like materials the Tauc gap did no better than predicting no change. There were too few cases to judge dielectric constant κ. No formation energy or thermal conductivity was compared.", "properties": {"density": {"bar": "met", "least_change_taken_as_resolved": "10%"}, "Young's modulus": {"bar": "missed, with an error in a change of 20%, against a bar of 13% and 44% for predicting no change", "least_change_taken_as_resolved": "22%"}, "refractive index": {"bar": "missed, with an error in a change of 11%, against a bar of 3.5% and 22% for predicting no change", "least_change_taken_as_resolved": "13%"}, "mean bond length": {"bar": "missed, with an error in a change of 2.7% among films, against a bar of 2% and 22% for predicting no change", "least_change_taken_as_resolved": "4%"}, "mean coordination number": {"bar": "missed, with an error in a change of 13% (15% among films), against a bar of 10% and 69% for predicting no change", "least_change_taken_as_resolved": "17%"}}, "failed": {"Tauc gap, between like materials": "an error in a change of 29%, against a bar of 9% and 24% for predicting no change"}}, "atoms_in_the_cell": {"Ge": 11, "Sb": 12, "Se": 77}, "density_g_per_cm3": 4.57, "youngs_modulus_gpa": 16.167, "mean_coordination": 2.36, "mean_bond_length_angstrom": 2.456, "formation_energy_ev_per_atom": -0.079, "static_dielectric_constant": 11.394, "refractive_index": 2.831, "tauc_gap_ev": 1.317, "bulk_modulus_gpa": 12.643, "shear_modulus_gpa": 6.282, "electronic_dielectric_constant": 7.762, "hse06_gap_between_levels_at_gamma_ev": 1.263, "failures": [], "structure_from_the_learned_potential": {"cubic_cell_side_angstrom": 14.416, "positions_angstrom": {"Ge": [[6.204, 7.988, 11.751], [13.979, 12.776, 11.769], [6.083, 13.761, 5.735], [5.164, 10.405, 10.135], [13.159, 7.672, 0.257], [9.732, 8.681, 10.72], [2.058, 4.901, 7.989], [2.578, 13.887, 5.363], [6.19, 13.89, 10.798], [11.318, 11.455, 9.562], [12.69, 4.491, 8.926]], "Sb": [[5.898, 4.632, 10.59], [7.461, 2.056, 13.321], [4.736, 10.11, 3.243], [14.109, 11.498, 6.4], [0.949, 2.637, 3.017], [9.868, 2.851, 8.959], [13.835, 6.653, 3.447], [4.52, 7.453, 5.891], [13.484, 11.593, 0.469], [3.611, 3.809, 5.099], [9.721, 14.164, 4.252], [1.479, 6.071, 13.484]], "Se": [[0.133, 0.291, 10.51], [10.266, 4.342, 0.138], [1.665, 8.322, 12.167], [5.57, 5.439, 4.649], [6.89, 8.504, 5.207], [12.48, 10.418, 4.61], [0.506, 3.706, 9.281], [13.342, 5.784, 13.229], [8.222, 9.286, 1.759], [1.03, 7.749, 1.032], [8.453, 10.807, 0.028], [11.555, 3.607, 10.796], [12.508, 6.34, 5.729], [6.242, 4.674, 0.85], [8.871, 5.27, 6.079], [7.34, 10.531, 6.271], [11.694, 7.166, 2.059], [5.997, 8.6, 1.504], [12.342, 9.596, 13.619], [11.244, 13.195, 6.493], [2.886, 10.846, 9.627], [4.066, 13.405, 11.817], [7.919, 14.261, 2.076], [5.739, 1.407, 9.461], [1.63, 5.485, 5.699], [2.6, 4.46, 1.863], [6.741, 12.053, 9.382], [14.119, 9.619, 3.158], [12.313, 6.871, 8.661], [3.717, 0.181, 3.376], [7.577, 3.431, 2.469], [12.197, 13.236, 13.249], [6.013, 8.289, 9.365], [4.587, 2.492, 11.277], [2.763, 10.294, 7.296], [13.263, 0.277, 3.993], [0.545, 0.945, 1.072], [8.641, 5.149, 8.414], [13.611, 11.152, 10.057], [3.98, 3.566, 7.706], [5.303, 10.05, 12.469], [8.098, 14.196, 12.144], [1.296, 12.16, 4.399], [10.803, 13.649, 8.758], [10.879, 11.958, 2.615], [11.716, 3.237, 7.181], [1.175, 11.881, 13.211], [3.148, 11.116, 1.419], [5.025, 6.11, 12.596], [4.211, 13.068, 6.909], [8.16, 3.862, 11.585], [11.423, 1.656, 3.547], [9.435, 4.767, 2.38], [3.06, 8.307, 3.916], [5.628, 1.224, 4.337], [13.658, 0.331, 6.349], [1.355, 1.511, 12.08], [0.864, 7.554, 10.155], [13.418, 4.138, 2.41], [2.877, 6.783, 9.153], [9.443, 12.857, 0.929], [9.961, 2.092, 14.201], [4.368, 3.313, 0.763], [5.118, 12.261, 0.696], [1.473, 1.224, 6.529], [7.303, 12.131, 4.457], [11.827, 7.53, 10.891], [8.95, 8.907, 8.48], [8.492, 1.689, 5.792], [9.959, 10.949, 11.414], [11.042, 9.791, 7.861], [14.326, 2.349, 13.705], [7.635, 0.116, 7.338], [8.449, 7.545, 12.347], [10.267, 7.024, 5.469], [4.379, 14.149, 14.03], [0.766, 9.135, 6.959]]}}, "structure_relaxed_by_dft": {"cubic_cell_side_angstrom": 14.471, "positions_angstrom": {"Ge": [[6.258, 8.024, 11.708], [14.048, 12.932, 11.886], [6.176, 13.778, 5.549], [5.099, 10.494, 10.222], [13.252, 7.673, 0.235], [9.844, 8.673, 10.722], [2.075, 4.996, 7.933], [2.647, 13.688, 5.214], [6.024, 13.954, 10.812], [11.284, 11.557, 9.655], [12.76, 4.489, 8.932]], "Sb": [[5.945, 4.59, 10.62], [7.452, 1.95, 13.416], [5.047, 10.326, 3.208], [14.075, 11.426, 6.418], [1.014, 2.374, 3.188], [9.91, 2.844, 8.931], [13.782, 6.641, 3.415], [4.758, 7.696, 5.931], [13.605, 11.494, 0.423], [3.673, 4.049, 4.987], [9.908, 14.158, 4.461], [1.648, 6.263, 13.611]], "Se": [[0.037, 0.469, 10.731], [10.299, 4.186, 0.149], [1.702, 8.442, 12.187], [5.483, 5.791, 4.35], [7.119, 8.692, 5.167], [12.417, 10.257, 4.679], [0.556, 3.697, 9.177], [13.603, 5.75, 13.343], [8.349, 9.23, 1.618], [1.028, 8.011, 1.047], [8.486, 10.94, 0.053], [11.556, 3.702, 10.793], [12.557, 6.387, 5.687], [5.916, 4.595, 0.869], [8.958, 5.227, 5.937], [7.624, 10.695, 6.288], [11.693, 7.085, 1.956], [6.093, 8.617, 1.466], [12.364, 9.554, 13.626], [11.364, 13.598, 6.776], [2.815, 11.023, 9.764], [3.911, 13.471, 11.847], [8.073, 14.316, 2.245], [5.515, 1.402, 9.457], [1.582, 5.516, 5.635], [2.294, 4.417, 1.951], [6.64, 12.137, 9.408], [14.17, 9.323, 3.405], [12.406, 6.865, 8.673], [3.657, 0.176, 3.251], [7.416, 3.284, 2.348], [12.3, 13.251, 13.457], [5.976, 8.434, 9.352], [4.432, 2.581, 11.259], [2.626, 10.311, 7.461], [13.45, 0.287, 4.332], [0.701, 0.695, 1.213], [8.564, 5.059, 8.238], [13.623, 11.41, 10.074], [4.128, 3.873, 7.583], [5.419, 10.072, 12.546], [7.938, 14.155, 12.184], [1.085, 12.17, 4.318], [10.49, 13.708, 8.948], [10.977, 11.858, 2.744], [11.765, 3.258, 7.172], [1.201, 11.935, 13.267], [3.329, 11.335, 1.512], [5.032, 6.171, 12.53], [4.405, 12.425, 6.232], [8.158, 3.71, 11.633], [11.87, 1.933, 3.69], [9.305, 4.571, 2.345], [3.184, 8.903, 4.228], [5.488, 1.239, 4.335], [14.052, 0.483, 6.656], [1.185, 1.824, 12.313], [0.821, 7.603, 10.233], [13.255, 3.637, 2.606], [2.796, 6.916, 9.081], [9.563, 12.889, 1.05], [9.986, 1.944, 14.223], [4.012, 3.321, 0.665], [5.234, 12.478, 0.615], [1.895, 0.995, 6.634], [7.774, 12.325, 4.383], [11.985, 7.594, 10.893], [9.056, 8.98, 8.505], [8.461, 1.605, 5.82], [10.004, 10.921, 11.524], [11.136, 9.936, 7.901], [14.286, 2.259, 14.12], [7.472, 0.084, 7.349], [8.485, 7.393, 12.191], [10.313, 7.074, 5.47], [4.333, 14.299, 14.02], [0.648, 9.116, 7.091]]}}, "run_times": ["melt and quench on a learned NEP in LAMMPS, and an anneal on PET-MAD-S 1.6, 6 runs (100 atoms): 928 to 1,074 s each on 4 vCPUs (AMD EPYC).", "r²SCAN+rVV10 relaxation in VASP, 6 runs (100 atoms): 755 to 1,615 s each on 16 vCPUs (AMD EPYC, Intel Xeon).", "r²SCAN response to a field in VASP, 3 runs (100 atoms): 1,951 to 3,260 s each on 16 vCPUs (AMD EPYC).", "r²SCAN+rVV10 force constants in VASP, 3 runs (100 atoms): 519 to 710 s each on 16 vCPUs (AMD EPYC).", "r²SCAN+rVV10 elastic constants in VASP, 6 runs (100 atoms): 959 to 1,796 s each on 16 vCPUs (AMD EPYC).", "HSE06 levels in VASP, 4 runs (100 atoms): 193 to 242 s each on 16 vCPUs (AMD EPYC).", "r²SCAN optical spectrum in VASP, 4 runs (100 atoms): 446 to 734 s each on 16 vCPUs (AMD EPYC, Intel Xeon).", "r²SCAN response to a field in VASP, with no result: 102 s on 16 vCPUs (AMD EPYC)."]}